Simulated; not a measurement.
{"formula": "IrZn13", "space_group": "C2/m", "property": "Bader charges", "method": {"name": "r²SCAN, with Bader's analysis of the density", "program": "our DFT code", "known_error": "In our tests on over 100 crystals, our DFT code's and VASP's mean charges of an element differed by 0.01 e in the median, and by about 0.3 e at most, in perchlorates, where our DFT code's match a calculation with all the electrons."}, "notes": ["Sites are numbered by element in the order of the structure's list, and are given only where an element's atoms differ by 0.05 e or more.", "A Bader charge is not an oxidation state: in a salt it's usually smaller, and in an alloy it also counts how the atoms share the space.", "Our own script averages the atoms' charges, and gives any maximum of the density on a bond between two like atoms of a non-metal or metalloid to those atoms.", "Electrons between the atoms, as in an electride, count as an atom's unless the density has a maximum there.", "The values leave out spin–orbit coupling."], "structure": {"cell": {"a": 10.782, "b": 7.448, "c": 5.089, "beta": 101.07}, "sites": [["Ir", "2a", 0, 0, 0], ["Zn", "2c", 0, 0, 0.5], ["Zn", "4i", 0.2244, 0, 0.866], ["Zn", "4i", 0.3878, 0, 0.5688], ["Zn", "8j", 0.08, 0.305, 0.8232], ["Zn", "8j", 0.1812, 0.183, 0.3007]], "relaxed_in": "r²SCAN", "starting_structure": "a calculated one, made by putting other elements into a structure from the Materials Project or the Crystallography Open Database and relaxing it with the learned potential PET-OMat"}, "values": {"mean_charges_e": {"Ir": -1.3, "Zn": 0.1}, "charges_of_unlike_sites_e": {"Zn1": 0.23, "Zn2": 0.13, "Zn3": -0.12, "Zn4": 0.15, "Zn5": 0.11}, "mean_basin_volumes_Å3": {"Ir": 19.6, "Zn": 13.9}}, "ground_state": {"method": "r²SCAN", "program": "our DFT code", "energy_above_hull_meV_per_atom": 0, "magnetic_order": "none"}, "run_times": {"this_property": ["Our DFT code, r²SCAN single point with Bader charges (14 atoms, 480 k-points): 44 s on 16 vCPUs (Intel Xeon)."]}}